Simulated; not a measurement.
{"formula": "CsGe", "space_group": "I4_1/acd", "property": "spin–orbit splittings at the band edges", "method": {"name": "r²SCAN with spin–orbit coupling", "program": "dft", "known_error": "In our tests on 11 semiconductors with no atom heavier than tellurium, r²SCAN's split-off energies were typically 5% under the measured ones (in Carrier and Wei, arXiv:cond-mat/0403409), while its gaps are usually too narrow, and its spin splittings have had only one test against measurement (Sakano et al., arXiv:1205.3005)."}, "notes": ["The bands, and so the gap, were made self-consistent with spin–orbit coupling, with no atom moved.", "The crystal has an inversion, which with time reversal keeps every level twofold, so no band's spins are split.", "Coordinates of k are in the reciprocal axes of the conventional cell.", "The remaining notes are on the crystal's structure and ground state.", "A real form can lie above another if it is made at high pressure or temperature. DFT can also misrank two forms, as r²SCAN puts rutile above anatase, and hcp Co above bcc.", "The gap in r²SCAN is typically 20 to 30% too narrow, by our tests."], "caution": "The crystal's structure or ground state is in some doubt; see the notes after the results.", "structure": {"origin_choice": 2, "cell": {"a": 11.542, "c": 18.755}, "sites": [["Cs", "16e", 0.1422, 0, 0.25], ["Cs", "16f", 0.1199, 0.3699, 0.125], ["Ge", "32g", 0.0586, 0.1552, 0.4232]], "relaxed_in": "r²SCAN", "starting_structure": "a calculated one from the Materials Project"}, "values": {"r²SCAN_gap_without_the_coupling_eV": 1.23, "r²SCAN_gap_with_the_coupling_eV": 1.23, "valence_top_at": "Γ", "conduction_bottom_at": "zone-boundary point k = (0, 0, 1)", "valence_spin_splitting_meV": 0, "valence_spin_splitting_coefficient_α_eV_Å": 0, "conduction_spin_splitting_meV": 0, "conduction_spin_splitting_coefficient_α_eV_Å": 0}, "ground_state": {"method": "r²SCAN", "program": "dft", "energy_above_hull_meV_per_atom": 12, "magnetic_order": "none"}, "notes_on_the_results": {"notes": ["Without the coupling, neither edge is a threefold level that lies clear of the other bands, so no split-off energy is given.", "The remaining notes are on the crystal's structure and ground state.", "The crystal lies 12 meV per atom above another structure of this formula, a measured one (COD 8102919) in space group P-43n."]}, "run_times": {"this_property": ["r²SCAN+SOC single point with band energies (32 atoms, 2×2×2 k-mesh, with a search for the band edges over many further k-points): 21 s on 16 vCPUs (AMD EPYC)."]}}